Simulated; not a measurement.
{"step": "SiF4* → SiF3* + F*", "face": "PtSi(011)", "about": "Part of a network of reactions for the thermal atomic layer deposition of PtSi on itself. The slab was cut from the crystal at rev-vdW-DF2's lattice (a = 5.657, b = 3.626, c = 5.967 Å), and is 8.2 Å thick, with its lowest 50% of atoms held and Si outermost. In rev-vdW-DF2 it had the lowest surface energy of 37 endings of 9 low-index faces that aren't polar, each in its smallest cell, at chemical potentials midway between those of the film's equilibria with its two neighbouring solids. In rev-vdW-DF2's tests of this slab with Cl, CO and an adatom, a finer k-mesh than the energies' moved an energy of adsorption by up to 0.02 eV (1.4%), and more held layers by 0.11 eV (9.7%), where the percentages are of those energies' mean size.", "method": "Plane-wave PAW DFT in our DFT code. rev-vdW-DF2 made the structures and vibrations, from starts that learned potentials proposed, and r²SCAN+rVV10, optB88-vdW and RPBE are single points on those structures. optB88-vdW is close kin to rev-vdW-DF2, so their agreement shows little, and RPBE has no dispersion, so it binds large fragments too weakly. A star marks what is adsorbed. Each fragment is alone in its cell on a clean face, where a film that grows is crowded and rough. Energies are electronic, with no zero-point energy unless they say so. The slab is Pt48Si48, with its lowest 48 atoms held, in a cell of 1.58 nm² by 27.5 Å, with a dipole correction. Its k-mesh is 2×2 shifted for structures and 2×2 shifted for energies, which are extrapolated from a Gaussian smearing of 0.2 eV. Each energy had a search for lower electronic states. rev-vdW-DF2's also tested for a magnet, and the other methods have spin only where it found one. Wavenumbers are with the slab held still, so by the reduced mass the stretch of a bond to one of its atoms is too low, by up to about half where that atom is much the lighter. Reactants and products are each at their lowest found, and apart, from runs that aren't among those timed here. For a metal complex that any cycle doses, a whole silane, H2, O2, O3 and N2O, that is only among the forms in which it lands from the gas. Free molecules and solids were relaxed in rev-vdW-DF2 too, in cells and meshes of their own, and each method has one cutoff for them and the slab. Atoms count as bonded within 1.22 times the sum of their covalent radii plus 0.1 Å, and hollows of different stacking aren't told apart.", "search": "The learned potential PET-MAD began 18 scans and 40 guesses with the bonds half made, and refined the lowest, which it also tried at 24 other places. Another learned potential climbed from 32 copies of the lowest tops. DFT tried 4 of the lowest paths, and a lower one may exist. Moves between sites and conformers are taken to be faster than the step. One calculator jumped between all these structures, which is the likely cause of any warning on its trajectory's energy.", "known_errors": ["Against 15 barriers of small molecules on Ru, Rh, Ir and NiAl, derived from measurements (three are those of functionals that match molecular beams, one of them RPBE), the mean absolute error was 0.41 eV (46% of the mean size) in rev-vdW-DF2, 0.50 (55%) in r²SCAN+rVV10, 0.35 (39%) in optB88-vdW and 0.16 (18%) in RPBE. On average rev-vdW-DF2 put the 7 from the gas 0.56 eV (77%) too low, the 5 splittings on the surface 0.29 eV (31%) too low and the 3 recombinations 0.28 eV (22%) too high. In rev-vdW-DF2, 29 differences between them of over 0.2 eV (0.87 on average) were 58% off, and 86% had the right sign. So rev-vdW-DF2 missed our pass mark (0.2 eV and 25%, with differences under 50% off and 85% right in sign). RPBE met it. Trends between faces are barely tested. No measured case had a halogen, a precursor or a large ligand, or was on Mo or a silicide.", "A random 162 steps were searched again on PET-MAD alone, about three times as hard and from another seed. In rev-vdW-DF2 its top was over 0.1 eV lower (about 14% of a typical barrier) in 24, and that much higher in 11. Only 10 of the lower ones were converged saddles that lead to the products, and those were at most 0.5 eV lower.", "As a test of the program alone, VASP made r²SCAN+rVV10 single points on the same structures for 1099 steps of smaller fragments without spin. Its barriers differed from our DFT code's by a mean 0.004 eV (0.6% of their mean size), and by at most 0.03."], "outcome": "The top is a saddle that was converged on DFT's forces, with a negative curvature along its mode. DFT relaxations from its two sides gave the structures before and after it. Those could stop at 0.05 eV/Å, so either may be a shelf and no true minimum.", "top_above_the_reactants_eV": {"rev-vdW-DF2": 0.83, "r²SCAN+rVV10": 0.85, "optB88-vdW": 0.84, "RPBE": 1.05, "range": "0.22 eV, 25% of their mean size (0.02 eV without RPBE)"}, "top_above_the_free_molecule_eV": {"rev-vdW-DF2": 0.62, "r²SCAN+rVV10": 0.57, "optB88-vdW": 0.54, "RPBE": 1.15, "range": "0.61 eV, 85% of their mean size (0.08 eV without RPBE)", "signs": "agree"}, "reaction_energy_eV": {"rev-vdW-DF2": -1.1, "r²SCAN+rVV10": -1.3, "optB88-vdW": -1.06, "RPBE": -1.05, "range": "0.25 eV, 22% of their mean size (0.24 eV without RPBE)", "signs": "agree"}, "rates": {"about": "By transition-state theory, at kT/h over the highest in free energy of the top and the two sides, with no tunnelling, diffusion or count of equivalent paths. Where two fragments meet, a constant is per site, and is to be multiplied by both coverages. The adsorbate's atoms vibrate harmonically on a rigid slab, with imaginary modes and those under 50 cm⁻¹ raised to that, which understates the entropy of what is loosely bound.", "°C": [200, 300, 400], "forward": {"rev-vdW-DF2_zero_point_change_to_the_top_eV": -0.04, "rev-vdW-DF2_prefactor_over_the_top_at_300_°C_per_s": "3.1e+11", "log10_rate_constant_per_s": {"rev-vdW-DF2": [3.1, 4.6, 5.6], "r²SCAN+rVV10": [2.8, 4.4, 5.4], "optB88-vdW": [3.0, 4.5, 5.5], "RPBE": [0.7, 2.6, 3.9], "range": [2.4, 2.0, 1.7], "range_without_RPBE": [0.3, 0.2, 0.2]}}, "backward": {"rev-vdW-DF2_zero_point_change_to_the_top_eV": -0.01, "rev-vdW-DF2_prefactor_over_the_top_at_300_°C_per_s": "1.8e+12", "log10_rate_constant_per_s": {"rev-vdW-DF2": [-8.1, -4.6, -2.1], "r²SCAN+rVV10": [-10.5, -6.5, -3.7], "optB88-vdW": [-7.8, -4.3, -1.9], "RPBE": [-9.9, -6.0, -3.3], "range": [2.7, 2.2, 1.8], "range_without_RPBE": [2.7, 2.2, 1.8]}}, "from_the_gas": {"about": "Of an ideal gas that is trapped at every collision, and then either leaves or takes this step, on 15 sites a nm².", "collisions_per_site_and_s_at_10_Pa": [7900.0, 7200.0, 6600.0], "log10_chance_per_collision": {"rev-vdW-DF2": [-10.0, -8.7, -7.7], "r²SCAN+rVV10": [-9.6, -8.3, -7.4], "optB88-vdW": [-9.2, -8.0, -7.2], "RPBE": [-15.7, -13.4, -11.8], "range": [6.5, 5.4, 4.6], "range_without_RPBE": [0.8, 0.7, 0.5]}}}, "in_rev-vdW-DF2": {"apart": {"SiF4*": "no bond to the slab", "F*": "F to 1 Si", "SiF3*": "Si to 1 Si"}, "along_the_path": {"before": {"eV_against_the_top_on_the_structures_mesh": -0.81, "parting_F1–Si2_Å": 1.57, "bonded": "no bond to the slab"}, "top": {"eV_against_the_top_on_the_structures_mesh": 0.0, "parting_F1–Si2_Å": 1.74, "bonded": "Si to 1 Si"}, "after": {"eV_against_the_top_on_the_structures_mesh": -1.91, "parting_F1–Si2_Å": 4.14, "bonded": "F to 1 Si; Si to 1 Si"}}, "at_the_top": {"bonds_to_the_slab_Å": {"Si2–Si(s)": [2.46]}, "own_bonds_Å": {"F1–Si2": 1.74, "Si2–F3": 1.66, "Si2–F4": 1.62, "Si2–F5": 1.6}, "bader_charge_e": -0.44, "bader_charges_e": {"F1": -0.84, "Si2": 2.95, "F3": -0.86, "F4": -0.85, "F5": -0.84}, "work_function_eV": {"clean": 5.07, "with_it": 5.87}, "largest_move_of_a_slab_atom_Å": 0.1, "wavenumbers_cm-1": "58i 28 39 64 103 146 191 324 345 364 411 494 724 762 896", "structure_Å": "F1 0.00 0.00 1.98; Si2 -0.42 1.67 2.16; F3 -0.69 3.30 1.97; F4 -1.99 1.30 2.23; F5 0.33 1.77 3.57; Si(s) 0.79 1.91 0.02"}}, "notes": ["SiF4* is taken as it lands from the gas, with no full bond from its Si to the slab. A form with one may be much lower, and may be the one in which it lands on another face.", "In RPBE the reactant lies above the free molecule at this structure, so that method's rates here mean little."], "run_times": ["a search for a fragment's poses with the learned potential PET-MAD (101 atoms): 585 s on 16 vCPUs (Intel Xeon).", "a search for a step's saddles with the learned potential PET-MAD (101 atoms): 1,151 s on 16 vCPUs (AMD EPYC).", "rev-vdW-DF2 search for a saddle and its ends in our DFT code, with the learned potential PET-MAD choosing the steps, 2 runs (101 atoms): 1,750 to 2,039 s each on 16 vCPUs (AMD EPYC, Intel Xeon).", "rev-vdW-DF2 relaxation of a slab in our DFT code (96 atoms): 43 s on 16 vCPUs (AMD EPYC).", "rev-vdW-DF2 single point on a slab in our DFT code, with a search for lower electronic states, 3 runs (96 to 101 atoms): 36 to 480 s each on 16 vCPUs (AMD EPYC, Intel Xeon).", "r²SCAN+rVV10 single point on a slab in our DFT code, with a search for lower electronic states, 2 runs (96 to 101 atoms): 139 to 404 s each on 16 vCPUs (AMD EPYC, Intel Xeon).", "optB88-vdW single point on a slab in our DFT code, with a search for lower electronic states, 2 runs (96 to 101 atoms): 39 to 79 s each on 16 vCPUs (AMD EPYC, Intel Xeon).", "RPBE single point on a slab in our DFT code, with a search for lower electronic states, 2 runs (96 to 101 atoms): 25 to 37 s each on 16 vCPUs (AMD EPYC).", "searches for saddles and their ends with a learned potential, and not DFT (101 atoms): 14 s on one shared H100.", "rev-vdW-DF2 force constants of an adsorbate by finite differences in our DFT code (101 atoms): 929 s on 16 vCPUs (Intel Xeon)."]}